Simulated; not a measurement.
{"formula": "RbLaPo2", "space_group": "R-3m", "property": "electric field gradients and quadrupole couplings", "method": {"name": "r²SCAN+rVV10", "program": "dft", "known_error": "In our tests on 74 crystals, 83 quadrupole couplings of various elements lay typically 10% from the measured ones, and within 25% four times in five, though small ones can be far off."}, "notes": ["The gradients are for atoms at rest. Vzz is the tensor's principal value of largest size. A coupling is the size of eQVzz/h, for the isotope's tabulated quadrupole moment Q (Stone, IAEA, INDC(NDS)-0833, 2021).", "Spin–orbit coupling is left out, which can move the gradients at and beside Po. In our tests it moved some heavy elements' by next to nothing, and Bi's in Bi₂Se₃ by over half.", "We haven't compared a gradient at Po with measurement, so the known error doesn't cover it.", "The remaining notes are on the crystal's structure and ground state.", "Nearly all the compounds of Po from which the hull is built are copies of like elements' compounds, so a missing competing phase is likelier than usual.", "Without spin–orbit coupling, the gap in r²SCAN+rVV10 of a compound of Pb, Bi or Po can be far wider than the real one, as it is in PbTe and Bi₂Te₃.", "With spin–orbit coupling a gap in r²SCAN+rVV10 is usually too narrow, so it needn't be nearer the real one than the gap without."], "structure": {"cell": {"a": 4.798, "c": 25.787}, "sites": [["Rb", "3a", 0, 0, 0], ["La", "3b", 0, 0, 0.5], ["Po", "6c", 0, 0, 0.2375]], "relaxed_in": "r²SCAN+rVV10", "starting_structure": "a guess, made by putting other elements into another crystal's structure, with its cell estimated from like compounds, by learned potentials and a fit to DFT's volumes"}, "values": {"sites": {"Rb": {"Vzz_1e21_V_per_m2": -2.17, "asymmetry": 0.0, "isotope": "87Rb", "quadrupole_coupling_size_MHz": 7.01, "highest_NQR_line_MHz": 3.5}, "La": {"Vzz_1e21_V_per_m2": 1.3, "asymmetry": 0.0, "Vzz_axis": "along c", "isotope": "139La", "quadrupole_coupling_size_MHz": 6.5, "highest_NQR_line_MHz": 1.39}, "Po": {"Vzz_1e21_V_per_m2": 1.16, "asymmetry": 0.0}}}, "ground_state": {"method": "r²SCAN+rVV10", "program": "dft", "energy_above_hull_meV_per_atom": 0, "magnetic_order": "none"}, "run_times": {"this_property": ["r²SCAN+rVV10 single point with electric field gradients (4 atoms, 256 k-points): 14 s on 4 vCPUs (Intel Xeon)."]}}